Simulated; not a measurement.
{"formula": "Y2TiPt3Si4", "space_group": "P-4m2", "property": "optical response and colour of a metal", "method": {"name": "r²SCAN", "program": "dft", "known_error": "In our tests on 21 metals, its reflectance near 633 nm missed the measured one by 4 percentage points in the median, but by 19 to 28 in copper, TiN and AuAl₂, and in an earlier test by 38 in VN."}, "notes": ["The spectrum is that of independent particles, without local fields or spin–orbit coupling. The free electrons' damping isn't calculated, but taken as 0.1 eV. The transitions between bands are smeared by 0.1 eV, and their lifetimes, which would smooth peaks and dips, are left out.", "A reflectance is a flat surface's at normal incidence, and the colour is that of its mirror reflection in daylight. They and ε are means over polarisations. The film is free-standing and has that mean ε, and the sunlight is AM1.5G. The sphere is far smaller than the wavelength, and a value for a range is a mean over photon energy.", "The lowest plasmon is taken as the first energy at which ε₁ rises through zero with an ε₂ under 2, or under 5 if that zero is sharp. The strongest peak of energy loss can lie far higher. Over 8 eV ε₁ often grazes zero, so the plasmon can be many eV wide, and another zero could have counted. Its energy hasn't been tested against measurement."], "structure": {"cell": {"a": 4.099, "c": 10.387}, "sites": [["Y", "2g", 0, 0.5, 0.2557], ["Ti", "1a", 0, 0, 0], ["Pt", "1b", 0.5, 0.5, 0], ["Pt", "2g", 0, 0.5, 0.6228], ["Si", "1c", 0.5, 0.5, 0.5], ["Si", "1d", 0, 0, 0.5], ["Si", "2g", 0, 0.5, 0.8557]], "relaxed_in": "r²SCAN", "starting_structure": "a calculated one from the Alexandria database"}, "values": {"unscreened_plasma_energy_of_free_electrons_eV": 3.27, "least_unscreened_plasma_energy_over_polarisations_eV": 1.12, "polarisation_of_plasmon_and_onset": "across c", "lowest_plasmon_eV": 17.84, "interband_onset_eV": null, "reflectance_percent": {"450 nm": 46, "550 nm": 48, "633 nm": 54, "650 nm": 54}, "permittivity_at_633_nm": {"ε1": -0.52, "ε2": 19}, "interband_ε2": {"0.5 eV": 36, "0.75 eV": 33, "1 eV": 29, "1.25 eV": 29, "1.5 eV": 24, "2 eV": 18, "3 eV": 11, "5 eV": 8.6}, "plasmonic_quality_−ε1/ε2_at_633_nm": 0.03, "colour_CIELAB": {"L*": 76, "a*": 1, "b*": 4, "C*": 4}, "sunlight_absorbed_by_an_opaque_piece_percent": 46, "daylight_through_a_10_nm_film_percent": 27, "width_of_hyperbolic_range_eV": 0.01, "absorption_of_a_small_sphere_in_water_um2_per_um3": {"400 to 700 nm": 17, "700 to 1350 nm": 5.5}, "mean_interband_ε2_from_800_to_2500_nm": 30}, "ground_state": {"method": "r²SCAN", "program": "dft", "energy_above_hull_meV_per_atom": 29, "magnetic_order": "none"}, "notes_on_the_results": {"notes": ["The free electrons' plasma energy is 3.27 eV (3.9 across c and 1.1 along c). The plasmon is given for light polarised across c, where the crystal conducts best. That polarisation's ε₁ first rises through zero at 1.11 eV, but with an ε₂ of 22 that is too damped to count as a plasmon. The lowest zero that is sharp, or has little loss, is the plasmon at 17.84 eV.", "For light polarised across c, the ε₂ of the transitions between bands is already over 1 at 0.3 eV, the lowest energy that is looked at, so no onset is given. A clear window, in which it stays under 1 just above the plasmon, is looked for only where the plasmon lies under 5 eV.", "At 633 nm, by axis, ε is 2.9 + 18i across c and −7.3 + 21i along c. Depending on the polarisation, it reflects 49% across c and 62% along c, a contrast of 13 points.", "The absorption of a small sphere of it in water has no strong, clear peak between 0.5 and 5 eV, but rises to 52 μm² per μm³ by 5 eV. The sphere's plasmon needs ε₁ near −3.5 and a small ε₂.", "From 4.66 eV to 6.27 eV, ε₁ is negative for one polarisation and positive for another, and that is the widest of several such stretches. But to count as hyperbolic it has to be larger in size than ε₂ in both, and no such range is 0.05 eV wide. Within that stretch it comes nearest at 5.64 eV, where ε is 1.3 + 7.3i across c and −2.1 + 7.0i along c."]}, "run_times": {"this_property": ["r²SCAN single point with independent-particle optics (10 atoms, 384 k-points, 192-point k-mesh for the optics, 135 bands, k·p interpolation between the k-points): 91 s on 4 vCPUs (AMD EPYC)."]}}